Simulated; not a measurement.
{"compound": "In(C8H18PS2)3", "formula": "C24H54InP3S6", "g_per_mol": 742.8, "ligands_with_charges_guessed_from_their_bond_lengths": {"C8H18PS2": "CC(C)CP(=S)([S-])CC(C)C, bound by 2 S"}, "crystal": "The start is a measured structure (at 293 K, Jin-Ho Park et al., 2001, doi:10.1021/ic001331f; COD 4319934). As it's used here, it's in R-3 and is made of molecules, with 2 C24H54InP3S6 in a primitive cell.", "method": "Plane-wave PAW DFT in VASP 6.6.1, at 520 eV, without spin–orbit coupling. rev-vdW-DF2 relaxed the crystal, with its cell and in its starting symmetry unless a mode at Γ proved clearly unstable, and the free molecule. r²SCAN-D4, r²SCAN+rVV10 and, in all but the dearest crystals, PBE0-D4 are single points on those structures. The compound is taken to stay this crystal and to evaporate whole: melting, other crystal forms, the loss of a ligand and decomposition weren't calculated, so a value doesn't show that it can be sublimed. Each molecule is in a cube that keeps it over 9 Å from its images, with a dipole correction. The crystal's k-mesh is 2×2×2 for its energies, in a primitive cell of 13.0×13.0×13.0 Å, and repeats over at least 10.5 Å for its relaxation. PBE0's exact exchange is cut off at 7 Å in both phases. No larger or smaller molecule was tried in the vapour. Every method shares rev-vdW-DF2's harmonic vibrations. The crystal has no thermal expansion or disorder, which overstates the entropy of sublimation and the pressure. The gas is ideal, with one conformer and any mirror image. Above its melting point the real pressure is the liquid's, which is lower. The vibrations come from finite differences, of 0.007 Å in the gas and 0.007 Å in the crystal, in a cell of 176 atoms at one k-point, with Phonopy and no dipole–dipole correction. Imaginary modes count as real, and none as under 8 cm⁻¹. By our own approximation, each group that can turn has a weak further spring, so that its entropy tends to a free rotor's and doesn't grow without limit.", "known_errors": ["In a check against measurements, rev-vdW-DF2 met our marks for enthalpies and temperatures, but missed our mark for changes between like compounds. They're mostly halides, carbonyls, cyclopentadienyls and β-diketonates, with no amide or alkoxide. Some vibrations, single points and gases' shapes were redone after its first scores.", "On 69 measured crystals the enthalpy's mean error was 13% in rev-vdW-DF2, 13% in r²SCAN-D4, 19% in r²SCAN+rVV10 and 11% in PBE0-D4, with biases of +8%, +3%, +17% and +3%. Part of that is the measurements', as two of one compound differ by 13% on average, in the 39 that have several. In rev-vdW-DF2 the change between 92 like pairs was off by 14 kJ/mol (81% of its mean size), with the right sign in 40 of the 53 changes of 10 kJ/mol or more.", "On 29, the kelvins at which a measured pressure is reached were off by 8%, 12%, 8% and 12%, in that order of methods, and the pressures by a mean 1.0, 1.6, 1.0 and 1.7 powers of ten. For the 16 metal-organics, hypothetical packings included, log10 of the calculated pressure over the measured one averaged +1.2, +1.9, +0.1 and +2.4, and 9 M(acac)3's entropies of sublimation were 12 to 20% too high, which r²SCAN+rVV10's high enthalpies offset.", "Hypothetical packings were off by 24% in 25 enthalpies and 15% in 6 temperatures, in rev-vdW-DF2. The worst temperature, ZrBr4's, was off by -44%.", "A second DFT program, our DFT code, repeated 44 early crystals' static energies on the same structures. It differed by a mean 1.5% in r²SCAN+rVV10, but was always lower in rev-vdW-DF2: by 4 to 7% for compounds with carbon, and by up to 18% for halides.", "In small crystals, 680 eV (six tested) or finer grids (five) moved the static energies by 0.6% at most. Another 3 Å on the least vacuum and the mesh's least repeat (eleven) moved them by up to 0.3%, or 2% in SbI3. A larger cell for the vibrations moved six crystals' entropies by up to 1.6%, and their lowest optical modes by up to 7%, but in 39 whose first cell had forces of over 0.04 eV/Å it moved the entropy by up to 6%, and in 17 of those a low mode by 10 to 58%. ", "For a random 30 early molecules of over 35 atoms, a longer search of the gas's shapes, from another seed, gained at most 0.6 kJ/mol (0.3% of the static energy). "], "spin": {"net_unpaired_electrons": "0", "about": "No other spin of the crystal's own molecule was calculated."}, "sublimation": [{"change": "In(C8H18PS2)3, crystal → In(C8H18PS2)3, gas", "static_energy_kJ_per_mol": {"rev-vdW-DF2": 209.6, "r²SCAN-D4": 179.3, "r²SCAN+rVV10": 205.7, "PBE0-D4": 178.7, "range": "30.9 kJ/mol, 16% of their mean size"}, "enthalpy_at_298_K_kJ_per_mol": {"rev-vdW-DF2": 206.8, "r²SCAN-D4": 176.5, "r²SCAN+rVV10": 202.9, "PBE0-D4": 175.9, "range": "30.9 kJ/mol, 16% of their mean size"}, "entropy_at_298_K_and_1_bar_J_per_mol_K": 287, "zero_point_change_kJ_per_mol": -2.3}], "vapour_pressure_over_the_crystal": {"°C": [25, 275, 325, 375], "log10_Pa": {"r²SCAN-D4": [-10.9, 4.4, 5.6], "r²SCAN+rVV10": [-15.5, 0.6, 2.1, 3.5], "PBE0-D4": [-10.8, 4.5, 5.6]}, "K_at_which_it_is_133_Pa_(1_Torr)": {"rev-vdW-DF2": 610, "r²SCAN-D4": 519, "r²SCAN+rVV10": 598, "PBE0-D4": 517, "range": "93 K, 17% of their mean size"}}, "parts_of_the_first_static_energy_kJ_per_mol": {"parting_the_rigid_molecules_in_rev-vdW-DF2": 232.9, "their_relaxing_in_the_gas_in_rev-vdW-DF2": -23.3, "the_D4_term_of_r²SCAN-D4": 123.4, "the_D4_term_of_PBE0-D4": 193.2}, "in_rev-vdW-DF2": {"mean_bonds_Å": {"measured": {"In–S": 2.629}, "relaxed_crystal": {"In–S": 2.652}, "gas": {"In–S": 2.65}}, "crystal": {"density_g_per_cm3": 1.381, "short_contacts_between_molecules_Å": {"S···H": 2.77, "H···H": 2.25, "C···H": 2.96}, "lowest_optical_modes_at_Γ_cm-1": "19 19 28 33 35 35 40 40 40 42 42 42", "space_group": "R-3", "hall_symbol": "-R 3", "cell_Å_and_degrees": [14.4, 14.4, 29.842, 90.0, 90.0, 120.0], "fractional_sites": "In 0.3333 0.6667 0.4150; S 0.5056 0.7177 0.3643; S 0.4892 0.8170 0.4630; P 0.5801 0.8452 0.4069; C 0.9092 0.7610 0.0959; C 0.0663 0.8307 0.0427; C 0.1893 0.4887 0.0956; C 0.0106 0.3805 0.1343; C 0.9895 0.7370 0.0726; C 0.0684 0.4467 0.0929; C 0.5991 0.9655 0.3782; C 0.0504 0.5421 0.0864; H 0.9514 0.8357 0.1155; H 0.5230 0.0292 0.4520; H 0.5250 0.1040 0.4041; H 0.1270 0.8157 0.0272; H 0.1084 0.9053 0.0625; H 0.0220 0.8439 0.0156; H 0.2311 0.5335 0.0651; H 0.2047 0.4216 0.0998; H 0.2249 0.5429 0.1246; H 0.0300 0.3164 0.1399; H 0.9228 0.3430 0.1315; H 0.0356 0.4326 0.1643; H 0.0383 0.7279 0.0990; H 0.0365 0.3944 0.0630; H 0.6453 0.9706 0.3478; H 0.5186 0.9480 0.3674; H 0.0993 0.5918 0.0580; H 0.0755 0.5929 0.1168"}, "gas": {"In(C8H18PS2)3": {"search": "The learned potential OrbMol-v2 relaxed 96 shaken starts, with any groups turned, and no other isomer tried. DFT relaxed the shape that it has in the crystal's start, and the potential's lowest. The second ended lower, by 18.0 kJ/mol.", "ligand_atoms_at_bonding_distance": "In has 6 S", "dipole_D": 0.75, "symmetry_within_0.3_Å": {"symmetry_number": 1, "is_chiral": true}, "lowest_modes_cm-1": "21 22 24 26 28 30 33 38 41 45 47 50", "structure_Å": "In 0.024 -0.109 -0.099; S -2.586 0.300 0.080; S -0.116 2.548 -0.117; S 0.234 -0.448 2.529; S 2.649 -0.077 0.255; S -0.274 -2.705 -0.534; S 0.249 -0.243 -2.721; P -2.055 2.238 0.400; P 2.241 -0.341 2.228; P -0.101 -2.233 -2.502; C -1.643 3.741 4.321; C -2.041 5.139 2.258; C -4.798 3.786 -2.389; C -2.502 2.872 -2.902; C 1.600 -3.866 2.696; C 4.027 -4.051 2.038; C 2.192 3.199 4.285; C 3.181 3.166 1.963; C -4.064 -3.212 -3.125; C -3.248 -0.885 -3.653; C 2.956 -4.172 -1.712; C 3.737 -2.721 -3.629; C -1.533 3.798 2.792; C -3.658 2.886 -1.900; C 2.795 -3.140 2.072; C 2.334 2.402 2.985; C -2.933 -2.196 -2.930; C 2.631 -2.969 -2.601; C -2.264 2.586 2.196; C -3.217 3.346 -0.502; C 3.130 -1.833 2.818; C 2.918 1.004 3.277; C -1.596 -2.803 -3.399; C 1.265 -3.155 -3.302; H -1.074 4.563 4.784; H -1.252 2.790 4.714; H -2.694 3.836 4.643; H -1.553 5.973 2.786; H -3.130 5.240 2.407; H -1.826 5.261 1.186; H -5.652 3.774 -1.693; H -5.157 3.454 -3.375; H -4.458 4.831 -2.491; H -2.866 2.582 -3.901; H -1.711 2.167 -2.610; H -2.044 3.873 -2.984; H 1.350 -4.766 2.113; H 0.709 -3.223 2.730; H 1.837 -4.184 3.726; H 4.873 -3.565 1.526; H 3.802 -4.990 1.508; H 4.351 -4.312 3.060; H 1.772 4.198 4.085; H 3.173 3.340 4.771; H 1.527 2.688 5.000; H 2.711 4.131 1.719; H 3.293 2.597 1.030; H 4.187 3.370 2.370; H -5.025 -2.791 -2.791; H -3.879 -4.134 -2.552; H -4.167 -3.485 -4.189; H -2.444 -0.148 -3.521; H -4.181 -0.447 -3.265; H -3.382 -1.064 -4.735; H 3.896 -4.007 -1.162; H 3.076 -5.084 -2.322; H 2.156 -4.350 -0.977; H 4.709 -2.583 -3.130; H 3.530 -1.819 -4.225; H 3.832 -3.576 -4.321; H -0.468 3.699 2.516; H -4.044 1.855 -1.802; H 2.537 -2.877 1.029; H 1.323 2.264 2.558; H -2.850 -1.987 -1.847; H 2.571 -2.074 -1.954; H -3.353 2.635 2.391; H -1.892 1.663 2.674; H -4.099 3.443 0.158; H -2.738 4.339 -0.559; H 4.197 -1.576 2.687; H 2.944 -1.931 3.903; H 2.679 0.686 4.309; H 4.018 0.996 3.174; H -1.431 -2.622 -4.477; H -1.593 -3.897 -3.244; H 0.977 -4.220 -3.347; H 1.291 -2.776 -4.339"}}}, "run_times": ["r²SCAN single point on a molecule, to choose its spin, in VASP (88 atoms): 75 s on 32 vCPUs (AMD EPYC).", "rev-vdW-DF2 relaxation of a crystal and its cell in VASP (176 atoms): 753 s on 16 vCPUs (AMD EPYC).", "rev-vdW-DF2 force constants of a crystal by finite differences in VASP, 3 runs (176 atoms): 4,220 to 5,150 s each on 16 vCPUs (AMD EPYC).", "phonons and free energies from the force constants, in Phonopy (176 atoms): 6 s on 4 vCPUs (AMD EPYC).", "single points on a crystal, up to r²SCAN+rVV10, in VASP (176 atoms): 1,921 s on 16 vCPUs (AMD EPYC).", "single points on a crystal, up to PBE0, in VASP (176 atoms): 7,683 s on 32 vCPUs (AMD EPYC).", "rev-vdW-DF2 single point on a molecule in its crystal's shape, in VASP (88 atoms): 189 s on 32 vCPUs (AMD EPYC).", "a search of a molecule's shapes, with the learned potential OrbMol-v2 (88 atoms): 796 s on 8 vCPUs (AMD EPYC).", "rev-vdW-DF2 relaxation of a molecule in VASP, 2 runs (88 atoms): 819 to 1,125 s each on 32 vCPUs (AMD EPYC).", "rev-vdW-DF2 force constants of a molecule by finite differences in VASP, 24 runs (88 atoms): 1,365 to 2,582 s each on 32 vCPUs (AMD EPYC, Intel Xeon).", "single points on a molecule, up to r²SCAN+rVV10, in VASP (88 atoms): 1,224 s on 32 vCPUs (AMD EPYC).", "single points on a molecule, up to PBE0, in VASP (88 atoms): 1,271 s on 32 vCPUs (Intel Xeon)."]}